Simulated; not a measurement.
{"property": "adsorption energy", "adsorbate": "CF2", "adsorbate_name": "difluorocarbene", "adsorbate_formula": "CF2", "surface": "bare tetragonal SrTiO₃(001), TiO₂-ended", "series": ["Adsorption of CF2 on bare TiO₂ and SrTiO₃, changing the form and face"], "definition": "The energy of the slab with one adsorbate, less those of the relaxed clean slab and the free adsorbate, so that a negative one means binding. It has no zero-point, thermal or spin–orbit term.", "method": "Plane-wave PAW DFT, with a dipole correction and Gaussian smearing of 0.01 eV, extrapolated to none. r²SCAN+rVV10 relaxed the slabs at a cutoff of 570 eV with a shifted 2×2 mesh. rev-vdW-DF2, RPBE-D3, HSE06-D3 and ωB97M-V are self-consistent single points on those structures, at 510 eV (570 for ωB97M-V). D3 is the dftd3 library's, with zero damping for RPBE and Becke–Johnson damping for HSE06. The free adsorbate is in a box, at Γ. The DFT code's cutoffs are the middle of a smooth edge, and its single points have its search for lower electronic states. The slab's runs have no spin, and that with the adsorbate was tested for a magnetic state.", "slab": "The slab was cut from the bulk crystal, with 5 planes, of which the lowest 2 are held. Its back is bare and relaxed. Its cell has 24 Ti, 64 O and 16 Sr, and one adsorbate on one side, which is 0.83 per nm².", "search": "The learned potential PET-MAD with D3 proposed poses from 80 starts and 24 further moves, and a second search proposed other sites for a product. DFT took a few steps in 12 trials, and went on to relax 4. The search was for the whole molecule, and didn't look for its reactions, whose products may lie much lower. Starts were put in contact, so a barrier may lie between the gas and a structure here.", "known_errors": "Against 25 measured energies of small molecules on bare MgO, TiO₂ and ZnO, r²SCAN+rVV10 passed our check. It missed them by 0.12 eV on average (20% of their mean), always binding too strongly, and changes between like cases by 0.08 eV (23%). The other methods' errors in the energies were 9% in rev-vdW-DF2, 17% in RPBE-D3, 24% in HSE06-D3 and 19% in ωB97M-V. None of those adsorbates had F, so this case counts as unchecked. In 76 adsorptions of molecules on silicon and, less often, its oxide and nitride, mostly weak ones, the mean differences from our values corrected to CCSD(T) were 8% (0.05 eV) for r²SCAN+rVV10, 10% for rev-vdW-DF2, 12% for ωB97M-V, 15% for RPBE-D3 and 17% for HSE06-D3. In 70 random cases, two searches that were at least as thorough as this one differed by over 0.05 eV in five (by up to 1.2 eV, or about 50%), and in a sixth only one of them found a minimum with the molecule whole. So a lower structure is missed in a few per cent or more. In 25 cases, 1.3 to 2 times the area moved the energy by 0.02 eV on average (1%), and 0.19 at most. In 27 cases on nine crystalline faces, a slab half as thick again moved it by 0.01 eV on average (1%) and 0.08 at most, but on rutile TiO₂(110) the thickness moved it by up to 0.3 eV (12%).", "notes": ["This slab is the plain cut of the crystal's low-temperature form, and leaves out any reconstruction of the real face."], "adsorption_energy_eV": {"r²SCAN+rVV10": -2.25, "rev-vdW-DF2": -1.99, "RPBE-D3": -1.75, "HSE06-D3": -2.35, "ωB97M-V": -2.13}, "agreement": "The 5 functionals agree on the sign. They span 0.60 eV, or 27% of r²SCAN+rVV10's value.", "lower_product_from_another_start": {"about": "So in r²SCAN+rVV10 the whole adsorbate is at best metastable. The barrier to this wasn't calculated and may be high, and other products may lie lower.", "binding": "It is split into CF (bonded to the surface's O and Ti) and F (bonded to the surface's Sr and Ti). Within the adsorbate 1 C–F bond opened. Within the slab 2 Sr–O and 1 Ti–O bonds opened.", "energy_from_the_same_zero_eV": {"r²SCAN+rVV10": -3.61, "rev-vdW-DF2": -3.35, "RPBE-D3": -3.11, "HSE06-D3": -3.5, "ωB97M-V": -3.48}}, "in_r²SCAN+rVV10": {"geometry": {"about": "A bond here is a distance within 0.4 Å of the sum of two covalent radii, or 0.3 Å with H.", "binding": "Its C is bonded to 1 O and 1 Ti of the surface.", "bonds_to_the_surface": {"adsorbate C (which had bonds to 2 F) to surface Ti (which had bonds to 5 O)": {"ang": [2.11], "bond_index_ICOBI": [0.64]}, "adsorbate C (which had bonds to 2 F) to surface O (which had bonds to 2 Sr and 2 Ti)": {"ang": [1.37], "bond_index_ICOBI": [1.03]}}, "height_of_its_lowest_C_over_the_outermost_O_and_Ti_ang": 1.46, "its_most_changed_bonds_free_and_adsorbed_ang": {"C–F": [[1.305, 1.378], [1.305, 1.374]]}, "angles_free_and_adsorbed_deg": {"at its bonded C": [[104.5], [103.9]]}, "largest_move_in_the_slab_but_for_H_ang": {"O": 0.23}, "shortest_distance_to_its_periodic_images_ang": 9.48}, "parts_of_the_energy_eV": {"straining_the_slab": 1.01, "straining_the_adsorbate": 0.2, "joining_the_two_in_those_shapes": -3.46}, "rVV10's_term_within_the_whole_eV": -0.19, "bader_charges_e": {"net_on_the_adsorbate's_atoms": 0.05, "at_its_closest_bonds_before_and_after": {"surface Ti (which had bonds to 5 O)": [2.29, 2.18], "adsorbate C (which had bonds to 2 F)": [1.37, 1.42], "surface O (which had bonds to 2 Sr and 2 Ti)": [-1.25, -1.29]}}, "dipole_of_the_free_adsorbate_debye": 0.68, "shift_of_the_vacuum_level_on_adsorption_eV": 0.55, "vibrations": {"about": "Harmonic and unscaled. The slab is fixed but for atoms bonded to the adsorbate (unless 6.5 or more times as heavy as their partner), so some modes are partly the slab's. The zero-point change is with all of it fixed. The adsorbed list has only modes with over 12% of their kinetic energy on the adsorbate. Modes against the surface are rough, and those under 100 cm⁻¹ aren't listed.", "free_per_cm": [1214, 1086, 669], "adsorbed_per_cm": [1100, 1000, 970, 714, 536, 531, 400, 221, 175, 140], "change_of_zero_point_energy_on_adsorption_eV": 0.1}, "structure": {"about": "In Å, from the slab's nearest atom, with z along the outward normal.", "cell_ang": [[11.005, 0.0, 0.0], [0.0, 11.005, 0.0], [0.0, 0.0, 25.0]], "adsorbate": ["C -0.43 0.46 1.21", "F 0.61 1.03 1.90", "F -0.82 -0.60 2.00"], "nearest_atoms_of_the_slab": ["O 0.00 0.00 0.00", "Ti -1.69 1.44 -0.17", "O -0.12 2.79 -0.31", "O -2.85 0.02 -0.27", "Ti 1.33 -1.57 -0.30", "O -0.06 -2.75 -0.22", "O 2.70 -0.03 -0.26", "O 2.64 2.72 -0.25", "O -1.44 1.33 -2.15", "O -2.91 2.81 -0.19", "O -2.83 -2.75 -0.24", "Sr 1.20 1.33 -2.02", "Ti 1.16 4.09 -0.31", "Sr -1.51 -1.38 -2.02"]}}, "orbital_levels_from_the_vacuum_eV": {"about": "A thin slab's edges differ from a thick crystal's, and may be those of either face. An empty level within 1.2 eV of the vacuum is left out.", "r²SCAN+rVV10": {"clean_slab_over_the_whole_zone": {"highest_filled": -5.5, "lowest_empty": -3.78}, "free_adsorbate": {"highest_filled": -7.59, "lowest_empty": -3.33}, "clean_slab_on_the_mesh": {"highest_filled": -5.65, "lowest_empty": -3.76}, "with_the_adsorbate_on_the_mesh": {"highest_filled": -5.96, "lowest_empty": -4.32, "shares_of_those_on_the_adsorbate": [0.54, 0.0]}}, "HSE06": {"clean_slab_over_the_whole_zone": {"highest_filled": -6.16, "lowest_empty": -3.3}, "free_adsorbate": {"highest_filled": -8.5, "lowest_empty": -2.8}, "clean_slab_on_the_mesh": {"highest_filled": -6.31, "lowest_empty": -3.28}, "with_the_adsorbate_on_the_mesh": {"highest_filled": -6.61, "lowest_empty": -3.87, "shares_of_those_on_the_adsorbate": [0.53, 0.0]}}}, "runs_below": "They are those on the slab with its adsorbate, and any that ran out of memory. The references' had like inputs, and are left out with their warnings. The first steps were stopped after six on purpose, which the DFT code can call a failure.", "run_times": ["search for poses with the learned potential PET-MAD-S 1.6.0 and D3 (107 atoms): 726 s on 16 vCPUs (AMD EPYC).", "r²SCAN+rVV10 first steps from several poses in the DFT code, 4 runs (107 atoms): 382 to 1,010 s each on 8 vCPUs (Intel Xeon).", "r²SCAN+rVV10 relaxation, 4 runs (107 atoms): 63 to 424 s each on 8 vCPUs (AMD EPYC, Intel Xeon).", "relaxations with a learned potential, and not DFT (107 atoms): 10 s on one shared H100.", "r²SCAN+rVV10 forces at displaced structures, for vibrations, in the DFT code (107 atoms): 2,927 s on 8 vCPUs (Intel Xeon).", "r²SCAN+rVV10 single point, 2 runs (107 atoms): 394 to 694 s each on 16 vCPUs (Intel Xeon).", "rev-vdW-DF2 and RPBE single points, 2 runs (107 atoms): 129 to 239 s each on 8 vCPUs (Intel Xeon).", "run in the DFT code that needed more memory, 6 runs: 724 to 1,404 s each on 8 vCPUs (AMD EPYC, Intel Xeon).", "HSE06 single point, 2 runs (107 atoms): 917 to 1,356 s each on 16 vCPUs (Intel Xeon).", "ωB97M-V single point, 2 runs (107 atoms): 6,228 to 6,899 s each on 16 vCPUs (Intel Xeon)."]}